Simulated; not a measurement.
{"subject": "Diffusion of one Si adatom on W(211)", "series": ["Adatoms on W(211), in which the adatom changes", "Si adatoms on metals' bcc (211) faces, in which the substrate's metal changes"], "substrate": "The cell has W₈₄ and one adatom, in 10.93 × 13.38 Å at 90°, and is 23.1 Å high. It was cut from the bcc crystal (a = 3.154 Å in PBEsol), with close-packed rows along x, and its lowest 36 atoms are held. The clean slab was relaxed in each semilocal method, also from one random shake, which found nothing lower by over 0.02 eV. No other reconstruction was tried, whatever the real face does.", "method": {"PBEsol": "Plane-wave PAW in the DFT code, with a cutoff of 420 eV (the middle of a smooth one), 3 × 3 k-points centred on Γ, Gaussian smearing of 0.15 eV extrapolated to zero, and a dipole correction. Sites and saddles were run without spin, unless a test of each found a lower magnetic state. Each site and saddle is converged to 0.03 eV/Å on DFT's own forces, and each saddle's DFT curvature along its path is negative or nearly zero, unless a doubt says otherwise. Forces had an SCF tolerance of 1e-6 eV an atom, which is looser than the default. Each energy had the default, and the program's search for lower electronic states. In a magnetic slab that search keeps the order of the slab's moments.", "r²SCAN+rVV10": "Converged in the same way at its own lattice constant (+0.2%), with a cutoff of 450 eV. Its points began at PBEsol's, and it had no search of its own for other sites or paths.", "RPBE": "Converged in the same way at its own lattice constant (+1.4%), with a cutoff of 420 eV. Its points began at PBEsol's, and it had no search of its own for other sites or paths.", "search": "The learned potential PET-MAD-S v1.6.0, corrected to this case's 26 PBEsol points, proposed the structures. From 9 unlike places it found 1 site and traced 2 paths between sites, and 1 exchange with one surface atom, of which DFT followed the lowest if it came within about 0.6 eV of the hops. Every energy here is DFT's, but which sites a saddle joins, and the stability of each point in other directions, rest on that corrected potential.", "left_out": "The energies have no zero-point or thermal part, and no spin–orbit coupling. The cell is neutral, and the surface has no defects but those named."}, "known_errors": ["Against 87 measured barriers on flat faces, mostly of metals, r²SCAN+rVV10's median error is 26% (0.08 eV), more often too high than too low, which misses our mark of 20%. Between cases that share an adatom or a substrate and differ by over 0.1 eV, it has the right order in 169 of 186 pairs, with a mean error of 47% of the mean difference. The measurements have errors too, and those of different laboratories sometimes differ severalfold. On the 67 that all three have, the median errors are 25% in r²SCAN+rVV10, 26% in PBEsol and 19% in RPBE.", "Against 26 measured adsorption energies of metal atoms, nearly all on metals, r²SCAN+rVV10's median error is 26% (0.53 eV; always guessing the measured median gives 15%), and it binds too strongly in 21. That misses our mark of 10%.", "A harder search from other starts, begun on another potential, was made for 24 random cases of this sort. It changed none of 31 barriers by over 0.03 eV, and 2 more had a value in only one of the searches. Rearranged structures are only met by chance, and it met one over 0.1 eV below the usual search's lowest in 1 of those cases. In one its lowest site was 1.6 eV (20%) higher.", "In 15 random cases on flat metals, two more layers with a finer k-mesh and more vacuum changed barriers by a mean of 0.01 eV (2% of their mean size) and at most 0.03 eV, and adsorption energies by a mean of 0.04 eV (1% or less of their mean size) and at most 0.14 eV. In 1 case the larger cell gave no barrier. In one more the two cells' lowest sites were unlike structures, 2.8 eV apart.", "In 11 random cases on flat metals, a wider cell changed barriers by a mean of 0.01 eV (3% of their mean size) and at most 0.07 eV, and adsorption energies by a mean of 0.04 eV (1% of their mean size) and at most 0.11 eV. In one more the two cells' lowest sites were unlike structures, 1.1 eV apart."], "meanings": "An adsorption energy is from the clean slab and the free atom, and is negative where the atom binds. A barrier for hopping is the highest saddle on the lowest route that was found from the adatom's lowest site to a copy of it, less that site's energy. A structure counts as rearranged, and not as a site, if an atom of the slab has left its place, or if the adatom lies over 2 Å below where it would touch the slab from above (by covalent radii). In an exchange the adatom takes a surface atom's place, and that atom becomes the adatom. Its barrier also counts from the lowest site.", "doubts": ["Some of these results are doubtful; see the notes after them."], "energies_eV": {"barrier for hopping, in the easiest direction": {"PBEsol": 0.6, "r²SCAN+rVV10": 0.649, "RPBE": 0.572}, "barrier for hopping, in any other direction": {"PBEsol": 1.863, "r²SCAN+rVV10": 1.862, "RPBE": 1.629}, "barrier for exchange with a surface atom": {"PBEsol": 2.303, "r²SCAN+rVV10": 2.464, "RPBE": 2.205}, "adsorption energy": {"PBEsol": -6.61, "r²SCAN+rVV10": -6.511, "RPBE": -5.723}, "energy after an exchange, from the adatom's lowest site": {"PBEsol": 1.03}}, "agreement_between_methods": ["The barrier for hopping spans 0.077 eV among these 3 methods, or 13% of their mean size.", "The adsorption energy spans 0.887 eV among these 3 methods, or 14% of their mean size.", "Of the easiest hop and exchange, the easiest hop is lower in PBEsol, r²SCAN+rVV10 and RPBE.", "They agree on the sign of each energy that more than one of them gives."], "rates_per_second": {"about": "At 25, 100, 250 and 400 °C, for crossing one copy of that saddle from the site that its barrier counts from, by transition-state theory with no tunnelling or recrossing. Every method takes PBEsol's prefactors, which treat the adatom alone, on a held slab, as a quantum harmonic oscillator. The prefactors haven't been checked against measurements, and an error of 0.1 eV in a barrier changes a rate 49-fold at 25 °C and 5.6-fold at 400 °C.", "hopping, in the easiest direction": {"prefactor": "5.2e12, 5.2e12, 5.1e12, 5.1e12 (from vibrations of 4.8, 7.8 and 9.2 THz at the site, and 7.2 and 9.5 THz across the saddle)", "PBEsol": "3.8e2, 4.1e4, 8.5e6, 1.6e8", "r²SCAN+rVV10": "5.6e1, 8.9e3, 2.9e6, 7.1e7", "RPBE": "1.1e3, 9.7e4, 1.6e7, 2.7e8", "fastest_over_slowest": "20, 11, 5.5, 3.8"}, "hopping, in any other direction": {"prefactor": "5.1e12, 5.1e12, 5.0e12, 5.0e12 (from vibrations of 4.8, 7.8 and 9.2 THz at the site, and 6.9 and 10.1 THz across the saddle)", "PBEsol": "1.6e-19, 3.5e-13, 5.7e-6, 5.7e-2", "r²SCAN+rVV10": "1.7e-19, 3.6e-13, 5.8e-6, 5.8e-2", "RPBE": "1.5e-15, 5.0e-10, 1.0e-3, 3.2e0", "fastest_over_slowest": "9.0e3, 1.4e3, 1.8e2, 56"}, "exchange with a surface atom": {"prefactor": "5.2e12, 5.2e12, 5.1e12, 5.1e12 (assumed to be that for hopping in the easiest direction, so these rates may be tenfold off or more)", "PBEsol": "6.2e-27, 4.1e-19, 3.3e-10, 2.9e-5", "r²SCAN+rVV10": "1.2e-29, 2.7e-21, 9.4e-12, 1.8e-6", "RPBE": "2.8e-25, 8.6e-18, 2.9e-9, 1.6e-4", "fastest_over_slowest": "2.4e4, 3.1e3, 3.1e2, 87"}}, "routes_in_PBEsol": {"barrier for hopping, in the easiest direction": "The route runs along the close-packed rows. On the corrected potential the route has 1 move, of 2.7 Å, and advances by (-2.7, 0.0) Å.", "barrier for hopping, in any other direction": "The route runs across the close-packed rows. On the corrected potential the route has 1 move, of 4.5 Å, and advances by (0.0, -4.5) Å.", "barrier for exchange with a surface atom": "On the corrected potential the W atom that is pushed out ends 4.3 Å from where the adatom was, across the close-packed rows."}, "sites_and_saddles_in_PBEsol": {"lowest site": {"nearest_neighbours_A": "1 W at 2.51, 2 W at 2.58, 1 W at 2.77", "height_over_the_clean_slab's_outermost_atom_A": 1.06, "most_displaced_atom_of_the_slab": "W, by 0.15 Å", "adatom's_Bader_charge_e": -0.34, "adatom's_Hirshfeld_moment_muB": 0.0, "change_in_the_work_function_eV": 0.12, "atoms_around_the_adatom_A": "Si 0.00 0.00 0.00; W 1.03 0.00 -2.29; W -0.80 2.22 -1.03; W -0.80 -2.22 -1.03; W -1.77 0.00 -2.13; W 1.93 2.16 -1.04; W 1.93 -2.16 -1.04; W 0.02 -2.24 -3.47; W 0.02 2.24 -3.47"}, "saddle of the hop in the easiest direction": {"energy_over_the_lowest_site_eV": 0.6, "nearest_neighbours_A": "1 W at 2.50, 2 W at 2.58", "height_over_the_clean_slab's_outermost_atom_A": 1.24, "most_displaced_atom_of_the_slab": "W, by 0.15 Å", "adatom's_Bader_charge_e": -0.27, "adatom's_Hirshfeld_moment_muB": 0.0, "change_in_the_work_function_eV": 0.14, "adatom's_rough_share_of_the_motion_along_the_path": 0.95, "atoms_around_the_adatom_A": "Si 0.00 0.00 0.00; W -0.25 0.00 -2.49; W 0.70 2.18 -1.20; W 0.70 -2.18 -1.20; W -2.01 2.19 -1.22; W -2.01 -2.19 -1.22; W 2.48 0.00 -2.36; W -3.00 0.00 -2.34"}, "saddle of the hop in another direction": {"energy_over_the_lowest_site_eV": 1.863, "nearest_neighbours_A": "1 W at 2.43, 1 W at 2.46", "height_over_the_clean_slab's_outermost_atom_A": 2.03, "most_displaced_atom_of_the_slab": "W, by 0.06 Å", "adatom's_Bader_charge_e": -0.15, "adatom's_Hirshfeld_moment_muB": 0.0, "change_in_the_work_function_eV": 0.19, "adatom's_rough_share_of_the_motion_along_the_path": 0.99, "atoms_around_the_adatom_A": "Si 0.00 0.00 0.00; W 1.38 0.00 -2.00; W -1.45 0.00 -1.99; W 0.34 -2.22 -3.12; W 0.34 2.22 -3.12; W -0.58 0.00 -4.44"}, "saddle of the exchange": {"energy_over_the_lowest_site_eV": 2.303, "nearest_neighbours_A": "1 W at 2.51, 2 W at 2.52, 1 W at 2.78", "height_over_the_clean_slab's_outermost_atom_A": 0.78, "most_displaced_atom_of_the_slab": "W, by 1.13 Å, with its neighbours 1 W at 2.44, 1 Si at 2.52, 1 W at 2.55, 1 W at 2.81 Å", "adatom's_Bader_charge_e": -0.33, "adatom's_Hirshfeld_moment_muB": 0.0, "change_in_the_work_function_eV": 0.02, "adatom's_rough_share_of_the_motion_along_the_path": 0.32, "atoms_around_the_adatom_A": "Si 0.00 0.00 0.00; W 1.37 0.79 -1.95; W -1.45 0.80 -1.90; W -0.26 -2.49 -0.32; W 2.29 -1.38 -0.75; W -0.42 2.95 -0.76; W 0.35 -1.48 -3.09; W -3.07 -1.50 -0.78; W 2.32 2.99 -0.78"}, "end of the exchange": {"energy_over_the_lowest_site_eV": 1.03, "nearest_neighbours_A": "1 W at 2.55, 1 W at 2.59, 1 W at 2.64, 1 W at 2.70, 1 W at 2.74, 1 W at 2.82, 1 W at 2.84", "height_over_the_clean_slab's_outermost_atom_A": 0.04, "most_displaced_atom_of_the_slab": "W, by 2.41 Å, with its neighbours 1 W at 2.45, 1 W at 2.58, 1 Si at 2.59, 1 W at 2.60 Å", "place": "in the place of the atom that it pushed out", "adatom's_Bader_charge_e": -0.35, "adatom's_Hirshfeld_moment_muB": 0.0, "change_in_the_work_function_eV": -0.08, "atoms_around_the_adatom_A": "Si 0.00 0.00 0.00; W -0.99 2.05 -1.15; W 0.66 -2.33 0.92; W 0.84 -0.22 -2.50; W -2.70 -0.20 -0.06; W 2.73 -0.30 -0.05; W -0.97 -2.43 -1.08; W 1.74 1.95 -1.12; W -1.88 -0.21 -2.43; W 1.81 -2.46 -1.24"}}, "clean_surface": {"work_function_eV": {"PBEsol": 4.35, "r²SCAN+rVV10": 4.4, "RPBE": 4.12}, "top_layer's_d_band_centre_from_the_Fermi_level_eV": {"PBEsol": {"W": -0.02}}, "largest_Hirshfeld_moment_of_an_atom_muB": {"PBEsol": 0.0, "r²SCAN+rVV10": 0.44, "RPBE": 0.0}}, "free_atom": {"moment_muB": {"PBEsol": 2.0, "r²SCAN+rVV10": 2.0, "RPBE": 2.0}}, "notes_on_the_results": {"doubts": ["For the lowest site, saddle of the hop in the easiest direction, saddle of the exchange and clean slab, the program warned in r²SCAN+rVV10 that it couldn't confirm the electronic state as the lowest.", "The clean slab is magnetic in r²SCAN+rVV10 (up to 0.44 μB on an atom), but not in PBEsol and RPBE. That magnetism may be an error of the functional, which its values then carry."]}, "run_times": ["r²SCAN+rVV10 relaxation of a bulk metal in the DFT code (1 atoms): 9 s on 8 vCPUs (AMD EPYC).", "r²SCAN+rVV10 relaxation of a clean slab (84 atoms): 4,214 s on 16 vCPUs (AMD EPYC).", "PBEsol relaxation of a bulk metal in the DFT code (1 atoms): 8 s on 8 vCPUs (AMD EPYC).", "PBEsol relaxation of a clean slab, 2 runs (84 atoms): 179 to 301 s each on 16 vCPUs (AMD EPYC).", "search for sites and paths on the learned potential PET-MAD-S v1.6.0 (85 atoms): 148 s on 8 vCPUs (AMD EPYC).", "PBEsol single points that steer the search in the DFT code, 3 runs (85 atoms): 14 to 22 s each on one H100.", "search for sites and paths on the learned potential PET-MAD-S v1.6.0, corrected to the DFT points so far, 2 runs (85 atoms): 267 to 302 s each on 8 vCPUs (AMD EPYC).", "PBEsol points that settle a minimum, and its search for lower states, in the DFT code, 2 runs (85 atoms): 41 to 42 s each on one H100.", "PBEsol points that settle a saddle, and its search for lower states, in the DFT code, 3 runs (85 atoms): 38 to 60 s each on one H100.", "PBEsol single point of a clean slab, with the search for lower states, in the DFT code (84 atoms): 324 s on 16 vCPUs (AMD EPYC).", "PBEsol states of a free atom in the DFT code (1 atoms): 39 s on 8 vCPUs (AMD EPYC).", "PBEsol single points for the adatom's vibrations in the DFT code, 3 runs (85 atoms): 24 to 33 s each on one H100.", "r²SCAN+rVV10 single point of a clean slab, with the search for lower states, in the DFT code (84 atoms): 3,521 s on 16 vCPUs (AMD EPYC).", "r²SCAN+rVV10 states of a free atom in the DFT code (1 atoms): 172 s on 8 vCPUs (AMD EPYC).", "r²SCAN+rVV10 points that settle a minimum, and its search for lower states, in the DFT code (85 atoms): 155 s on one H100.", "r²SCAN+rVV10 points that settle a saddle, and its search for lower states, in the DFT code, 3 runs (85 atoms): 102 to 164 s each on one H100.", "RPBE relaxation of a bulk metal in the DFT code (1 atoms): 7 s on 8 vCPUs (AMD EPYC).", "RPBE relaxation of a clean slab, 2 runs (84 atoms): 270 to 388 s each on 16 vCPUs (AMD EPYC).", "RPBE single point of a clean slab, with the search for lower states, in the DFT code (84 atoms): 469 s on 16 vCPUs (AMD EPYC).", "RPBE states of a free atom in the DFT code (1 atoms): 31 s on 8 vCPUs (AMD EPYC).", "RPBE points that settle a minimum, and its search for lower states, in the DFT code (85 atoms): 45 s on one H100.", "RPBE points that settle a saddle, and its search for lower states, in the DFT code, 3 runs (85 atoms): 40 to 59 s each on one H100."]}